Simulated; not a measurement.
{"series": "Ions by the loss of CH3 from the thiols RSH, in the gas", "what_changes": "the group R", "about": "These values are gathered from the members' own records, and the series may have further members that aren't given here. A pair of members is compared in the methods that have both. The methods disagree on it if two put it in opposite orders, each by more than any stated margin, and it's otherwise too close to tell if one is within that margin. Signs are counted likewise. A percentage is null where the mean size is within the margin. Agreement between methods doesn't show that they're right.", "quantities": [{"quantity": "the threshold at 0 K of dissociative attachment, with the electron on what is lost, in eV"}, {"quantity": "the threshold at 0 K of dissociative ionisation, in eV", "methods_and_checks": ["A threshold is the least energy that an electron has to bring for the parts at rest, with no barrier or resonance calculated, and a negative one means that the step gives out energy. Single points in PySCF, in a triple-zeta basis with diffuse functions (quadruple zeta for CCSD(T)), on ωB97X-D3(BJ) structures, with a shared spin–orbit shift and, unless the value is vertical, zero-point energy. A member may never have been made. Each ion has the lowest form that any start reached. Other isomers weren't searched for, and may lie lower. The check that follows covers only the members that are marked as within it. On 16 measured thresholds of dissociative ionisation (of halomethanes, three hydrides and three carbonyls), ωB97M-V is off by a mean of 0.25 eV (2.1%), which passes the limit of 3% that was set beforehand, as do its trends."], "members": [{"member": "e⁻ + EtSH → CH2SH⁺ + CH3 + 2 e⁻", "ωB97M-V": 11.06, "PBE0-D3(BJ)": 11.12, "r²SCAN-D4": 10.9, "B2GP-PLYP-D3(BJ)": 10.97, "CCSD(T)": 11.04}, {"member": "e⁻ + nPrSH → CH2CH2SH⁺ (rearranged) + CH3 + 2 e⁻", "note": "CH2CH2SH⁺ has 1 stretched or broken C–H bond (2.09 Å) and 1 new C–H contact at a bonding distance (1.10 Å). So this value isn't comparable with an intact ion's.", "ωB97M-V": 10.31, "PBE0-D3(BJ)": 10.3, "r²SCAN-D4": 10.04, "B2GP-PLYP-D3(BJ)": 10.22, "CCSD(T)": 10.36}, {"member": "e⁻ + tBuSH → (CH3)2CSH⁺ + CH3 + 2 e⁻", "ωB97M-V": 9.89, "PBE0-D3(BJ)": 9.82, "r²SCAN-D4": 9.58, "B2GP-PLYP-D3(BJ)": 9.81, "CCSD(T)": 10.01}], "agreement": {"margin": 0.05, "all methods": {"on_each_member's_sign": {"agree": 3, "disagree": 0}, "on_each_pair's_order": {"agree": 3, "disagree": 0}}, "PBE0-D3(BJ) against ωB97M-V": {"on_each_member's_sign": {"agree": 3, "disagree": 0}, "on_each_pair's_order": {"agree": 3, "disagree": 0}, "mean_difference": -0.00667, "mean_absolute_difference_as_percent_of_the_mean_size": 0.4, "mean_absolute_difference_in_changes_between_members_as_percent_of_their_mean_size": 11.1}, "r²SCAN-D4 against ωB97M-V": {"on_each_member's_sign": {"agree": 3, "disagree": 0}, "on_each_pair's_order": {"agree": 3, "disagree": 0}, "mean_difference": -0.247, "mean_absolute_difference_as_percent_of_the_mean_size": 2.4, "mean_absolute_difference_in_changes_between_members_as_percent_of_their_mean_size": 12.8}, "B2GP-PLYP-D3(BJ) against ωB97M-V": {"on_each_member's_sign": {"agree": 3, "disagree": 0}, "on_each_pair's_order": {"agree": 3, "disagree": 0}, "mean_difference": -0.0867, "mean_absolute_difference_as_percent_of_the_mean_size": 0.8, "mean_absolute_difference_in_changes_between_members_as_percent_of_their_mean_size": 0.9}, "CCSD(T) against ωB97M-V": {"on_each_member's_sign": {"agree": 3, "disagree": 0}, "on_each_pair's_order": {"agree": 3, "disagree": 0}, "mean_difference": 0.05, "mean_absolute_difference_as_percent_of_the_mean_size": 0.6, "mean_absolute_difference_in_changes_between_members_as_percent_of_their_mean_size": 12.0}}}, {"quantity": "the threshold at 0 K of dissociative attachment, with the electron on what remains, in eV"}]}